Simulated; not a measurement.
{"material": "amorphous La₀.₇Zn₀.₃O₁.₃₅ on 4H-SiC", "family": "amorphous insulators on GaN and silicon carbide", "design": {"channel": "4H-SiC", "host": "La", "guest": "Zn", "share": 0.3, "nitrogen": 0}, "what": "one periodic stack of amorphous La₀.₇Zn₀.₃O₁.₃₅ and 4H-SiC(0001), with two interfaces", "formula": "La28Zn12C120H24O66Si120", "method": "Quenched from the melt with the learned potential PET-MAD, and partly relaxed in r²SCAN with the channel's inner planes held. The barriers use this stack's line-up, HSE06 edges for the channel, and dielectric-dependent PBE0 edges for the vibrating glass. The channel is two mirrored halves, whose backs are capped with hydrogen and face each other across a gap.", "check_against_measurements": {"summary": "Barriers for holes were compared with 18 photoemission values from three groups, mostly of simple oxides on GaN. A change of insulator within one group's values was 0.63 eV off, against 1.03 eV for predicting no change, but among the metal oxides alone it was hardly better than predicting no change. Barriers for electrons failed the same check (1.6 eV off, no better than no change), and oxynitrides, the interface's own dipole and the other properties are unchecked.", "properties": {"barrier for holes": {"bar": "missed, with an error in a change of 0.63 eV, where 0.5 was allowed and predicting no change gives 1.03", "least_change_taken_as_resolved": "0.65 eV"}}, "failed": {"barrier for electrons": "an error in a change of 1.63 eV, against a bar of 0.50 and 1.60 for predicting no change"}}, "known_limit": "Against 12 measured cases on GaN and SiC, ten of this method's conduction edges were within about 0.8 eV, as often high as low. MgO's was about 3 eV too low, and that of an oxide of Al and Ti 1.5 eV too high. So a change in the barrier for electrons between insulators was no better than predicting none.", "caveats": ["By our own rule, a cell is partly crystallised if its cations' strongest Bragg peak is over half a perfect crystal's. Glassy ones have 0.15 to 0.4 of it, and some lie between.", "The hybrid's gaps of these glasses can miss those of real films by about 2 eV either way. Silica's is 9.9 eV against a measured 8.9 (Afanas'ev and Stesmans, 2000), and MgO's barriers on GaN are 2.3 eV for holes and 0.1 for electrons, against a measured 1.2 and 2.8 (Supardan and colleagues, 2019)."], "quench_ps": 13.8, "partly_crystallised": false, "strongest_bragg_peak_of_the_cations": 0.4, "barriers_ev": {"electrons": 0.633, "holes": 1.07}, "r2scan_gap_at_one_k_point_ev": 1.719, "largest_force_left_ev_angstrom": 0.076, "structure_from_learned_potential": {"lattice_angstrom": [[9.228, 5.328, 0.0], [-9.228, 5.328, 0.0], [0.0, 0.0, 46.412]], "sites_fractional": [["Si", 0.996, 0.4977, 0.591], ["Si", 0.1711, 0.8324, 0.5908], ["Si", 0.9981, 0.9964, 0.5919], ["Si", 0.1621, 0.3313, 0.5899], ["Si", 0.3296, 0.6626, 0.5906], ["Si", 0.3322, 0.1663, 0.5901], ["Si", 0.4987, 0.499, 0.5895], ["Si", 0.6642, 0.83, 0.5875], ["Si", 0.5011, 0.9984, 0.5922], ["Si", 0.6647, 0.3322, 0.592], ["Si", 0.8349, 0.6668, 0.591], ["Si", 0.8315, 0.1631, 0.5905], ["C", 0.1646, 0.6633, 0.5768], ["C", 0.3361, 0.0007, 0.5773], ["C", 0.1637, 0.1645, 0.5773], ["C", 0.3311, 0.498, 0.5766], ["C", 0.4961, 0.8308, 0.5772], ["C", 0.4996, 0.3324, 0.5767], ["C", 0.6669, 0.6644, 0.5764], ["C", 0.8333, 0.9982, 0.5765], ["C", 0.6652, 0.1652, 0.5777], ["C", 0.8307, 0.4983, 0.5773], ["C", 0.0022, 0.8328, 0.5774], ["C", 0.9966, 0.3313, 0.5768], ["Si", 0.166, 0.6659, 0.5364], ["Si", 0.3341, 0.0003, 0.5366], ["Si", 0.1658, 0.166, 0.5365], ["Si", 0.3326, 0.4996, 0.5361], ["Si", 0.4992, 0.8331, 0.5362], ["Si", 0.5002, 0.333, 0.5363], ["Si", 0.667, 0.6665, 0.5359], ["Si", 0.8335, 0.9996, 0.5361], ["Si", 0.666, 0.1666, 0.5368], ["Si", 0.8328, 0.4996, 0.5366], ["Si", 0.0006, 0.8333, 0.5367], ["Si", 0.9992, 0.333, 0.5363], ["C", 0.1667, 0.5, 0.5228], ["C", 0.3333, 0.8333, 0.5228], ["C", 0.1667, 1.0, 0.5228], ["C", 0.3333, 0.3333, 0.5228], ["C", 0.5, 0.6667, 0.5228], ["C", 0.5, 0.1667, 0.5228], ["C", 0.6667, 0.5, 0.5228], ["C", 0.8333, 0.8333, 0.5228], ["C", 0.6667, 1.0, 0.5228], ["C", 0.8333, 0.3333, 0.5228], ["C", 0.0, 0.6667, 0.5228], ["C", 0.0, 0.1667, 0.5228], ["Si", 0.1667, 0.5, 0.482], ["Si", 0.3333, 0.8333, 0.482], ["Si", 0.1667, 1.0, 0.482], ["Si", 0.3333, 0.3333, 0.482], ["Si", 0.5, 0.6667, 0.482], ["Si", 0.5, 0.1667, 0.482], ["Si", 0.6667, 0.5, 0.482], ["Si", 0.8333, 0.8333, 0.482], ["Si", 0.6667, 1.0, 0.482], ["Si", 0.8333, 0.3333, 0.482], ["Si", 0.0, 0.6667, 0.482], ["Si", 0.0, 0.1667, 0.482], ["C", 0.1667, 0.6667, 0.4684], ["C", 0.3333, 0.0, 0.4684], ["C", 0.1667, 0.1667, 0.4684], ["C", 0.3333, 0.5, 0.4684], ["C", 0.5, 0.8333, 0.4684], ["C", 0.5, 0.3333, 0.4684], ["C", 0.6667, 0.6667, 0.4684], ["C", 0.8333, 0.0, 0.4684], ["C", 0.6667, 0.1667, 0.4684], ["C", 0.8333, 0.5, 0.4684], ["C", 0.0, 0.8333, 0.4684], ["C", 0.0, 0.3333, 0.4684], ["Si", 0.1667, 0.6667, 0.4277], ["Si", 0.3333, 0.0, 0.4277], ["Si", 0.1667, 0.1667, 0.4277], ["Si", 0.3333, 0.5, 0.4277], ["Si", 0.5, 0.8333, 0.4277], ["Si", 0.5, 0.3333, 0.4277], ["Si", 0.6667, 0.6667, 0.4277], ["Si", 0.8333, 0.0, 0.4277], ["Si", 0.6667, 0.1667, 0.4277], ["Si", 0.8333, 0.5, 0.4277], ["Si", 0.0, 0.8333, 0.4277], ["Si", 0.0, 0.3333, 0.4277], ["C", 1.0, 0.5, 0.4143], ["C", 0.1667, 0.8333, 0.4143], ["C", 0.0, 0.0, 0.4143], ["C", 0.1667, 0.3333, 0.4143], ["C", 0.3333, 0.6667, 0.4143], ["C", 0.3333, 0.1667, 0.4143], ["C", 0.5, 0.5, 0.4143], ["C", 0.6667, 0.8333, 0.4143], ["C", 0.5, 1.0, 0.4143], ["C", 0.6667, 0.3333, 0.4143], ["C", 0.8333, 0.6667, 0.4143], ["C", 0.8333, 0.1667, 0.4143], ["Si", 1.0, 0.5, 0.3735], ["Si", 0.1667, 0.8333, 0.3735], ["Si", 0.0, 0.0, 0.3735], ["Si", 0.1667, 0.3333, 0.3735], ["Si", 0.3333, 0.6667, 0.3735], ["Si", 0.3333, 0.1667, 0.3735], ["Si", 0.5, 0.5, 0.3735], ["Si", 0.6667, 0.8333, 0.3735], ["Si", 0.5, 1.0, 0.3735], ["Si", 0.6667, 0.3333, 0.3735], ["Si", 0.8333, 0.6667, 0.3735], ["Si", 0.8333, 0.1667, 0.3735], ["C", 0.1667, 0.6667, 0.3599], ["C", 0.3333, 0.0, 0.3599], ["C", 0.1667, 0.1667, 0.3599], ["C", 0.3333, 0.5, 0.3599], ["C", 0.5, 0.8333, 0.3599], ["C", 0.5, 0.3333, 0.3599], ["C", 0.6667, 0.6667, 0.3599], ["C", 0.8333, 0.0, 0.3599], ["C", 0.6667, 0.1667, 0.3599], ["C", 0.8333, 0.5, 0.3599], ["C", 0.0, 0.8333, 0.3599], ["C", 0.0, 0.3333, 0.3599], ["H", 0.1667, 0.6667, 0.3368], ["H", 0.3333, 0.0, 0.3368], ["H", 0.1667, 0.1667, 0.3368], ["H", 0.3333, 0.5, 0.3368], ["H", 0.5, 0.8333, 0.3368], ["H", 0.5, 0.3333, 0.3368], ["H", 0.6667, 0.6667, 0.3368], ["H", 0.8333, 0.0, 0.3368], ["H", 0.6667, 0.1667, 0.3368], ["H", 0.8333, 0.5, 0.3368], ["H", 0.0, 0.8333, 0.3368], ["H", 0.0, 0.3333, 0.3368], ["Si", 0.9985, 0.4984, 0.0006], ["Si", 0.1651, 0.8306, 0.998], ["Si", 0.0013, 0.0023, 0.9986], ["Si", 0.1646, 0.3346, 0.9986], ["Si", 0.336, 0.6678, 0.0001], ["Si", 0.3337, 0.1667, 0.9989], ["Si", 0.5034, 0.5035, 0.0001], ["Si", 0.6683, 0.8353, 0.001], ["Si", 0.4999, 0.0001, 0.0007], ["Si", 0.6624, 0.3317, 0.0024], ["Si", 0.8335, 0.6668, 0.0001], ["Si", 0.8281, 0.1663, 0.9993], ["C", 0.1667, 0.666, 0.0132], ["C", 0.3306, 0.9983, 0.0128], ["C", 0.1668, 0.168, 0.0124], ["C", 0.3331, 0.4999, 0.0133], ["C", 0.5009, 0.834, 0.014], ["C", 0.4968, 0.3333, 0.0142], ["C", 0.669, 0.6688, 0.0142], ["C", 0.8353, 0.0028, 0.0133], ["C", 0.6647, 0.166, 0.0147], ["C", 0.8327, 0.5004, 0.014], ["C", 0.0007, 0.8346, 0.0127], ["C", 0.9978, 0.3319, 0.0133], ["Si", 0.1667, 0.6667, 0.0539], ["Si", 0.333, 0.9996, 0.0538], ["Si", 0.1667, 0.1669, 0.0535], ["Si", 0.3329, 0.4996, 0.0539], ["Si", 0.5, 0.8337, 0.0545], ["Si", 0.4987, 0.3331, 0.0544], ["Si", 0.6673, 0.667, 0.0544], ["Si", 0.8343, 0.0008, 0.054], ["Si", 0.6661, 0.1659, 0.0547], ["Si", 0.8335, 0.5005, 0.0545], ["Si", 0.0003, 0.8339, 0.0537], ["Si", 0.9997, 0.3329, 0.054], ["C", 0.1667, 0.5, 0.0677], ["C", 0.3333, 0.8333, 0.0677], ["C", 0.1667, 1.0, 0.0677], ["C", 0.3333, 0.3333, 0.0677], ["C", 0.5, 0.6667, 0.0677], ["C", 0.5, 0.1667, 0.0677], ["C", 0.6667, 0.5, 0.0677], ["C", 0.8333, 0.8333, 0.0677], ["C", 0.6667, 1.0, 0.0677], ["C", 0.8333, 0.3333, 0.0677], ["C", 0.0, 0.6667, 0.0677], ["C", 0.0, 0.1667, 0.0677], ["Si", 0.1667, 0.5, 0.1085], ["Si", 0.3333, 0.8333, 0.1085], ["Si", 0.1667, 1.0, 0.1085], ["Si", 0.3333, 0.3333, 0.1085], ["Si", 0.5, 0.6667, 0.1085], ["Si", 0.5, 0.1667, 0.1085], ["Si", 0.6667, 0.5, 0.1085], ["Si", 0.8333, 0.8333, 0.1085], ["Si", 0.6667, 1.0, 0.1085], ["Si", 0.8333, 0.3333, 0.1085], ["Si", 0.0, 0.6667, 0.1085], ["Si", 0.0, 0.1667, 0.1085], ["C", 0.1667, 0.6667, 0.1221], ["C", 0.3333, 0.0, 0.1221], ["C", 0.1667, 0.1667, 0.1221], ["C", 0.3333, 0.5, 0.1221], ["C", 0.5, 0.8333, 0.1221], ["C", 0.5, 0.3333, 0.1221], ["C", 0.6667, 0.6667, 0.1221], ["C", 0.8333, 0.0, 0.1221], ["C", 0.6667, 0.1667, 0.1221], ["C", 0.8333, 0.5, 0.1221], ["C", 0.0, 0.8333, 0.1221], ["C", 0.0, 0.3333, 0.1221], ["Si", 0.1667, 0.6667, 0.1628], ["Si", 0.3333, 0.0, 0.1628], ["Si", 0.1667, 0.1667, 0.1628], ["Si", 0.3333, 0.5, 0.1628], ["Si", 0.5, 0.8333, 0.1628], ["Si", 0.5, 0.3333, 0.1628], ["Si", 0.6667, 0.6667, 0.1628], ["Si", 0.8333, 0.0, 0.1628], ["Si", 0.6667, 0.1667, 0.1628], ["Si", 0.8333, 0.5, 0.1628], ["Si", 0.0, 0.8333, 0.1628], ["Si", 0.0, 0.3333, 0.1628], ["C", 1.0, 0.5, 0.1762], ["C", 0.1667, 0.8333, 0.1762], ["C", 0.0, 0.0, 0.1762], ["C", 0.1667, 0.3333, 0.1762], ["C", 0.3333, 0.6667, 0.1762], ["C", 0.3333, 0.1667, 0.1762], ["C", 0.5, 0.5, 0.1762], ["C", 0.6667, 0.8333, 0.1762], ["C", 0.5, 1.0, 0.1762], ["C", 0.6667, 0.3333, 0.1762], ["C", 0.8333, 0.6667, 0.1762], ["C", 0.8333, 0.1667, 0.1762], ["Si", 1.0, 0.5, 0.217], ["Si", 0.1667, 0.8333, 0.217], ["Si", 0.0, 0.0, 0.217], ["Si", 0.1667, 0.3333, 0.217], ["Si", 0.3333, 0.6667, 0.217], ["Si", 0.3333, 0.1667, 0.217], ["Si", 0.5, 0.5, 0.217], ["Si", 0.6667, 0.8333, 0.217], ["Si", 0.5, 1.0, 0.217], ["Si", 0.6667, 0.3333, 0.217], ["Si", 0.8333, 0.6667, 0.217], ["Si", 0.8333, 0.1667, 0.217], ["C", 0.1667, 0.6667, 0.2306], ["C", 0.3333, 0.0, 0.2306], ["C", 0.1667, 0.1667, 0.2306], ["C", 0.3333, 0.5, 0.2306], ["C", 0.5, 0.8333, 0.2306], ["C", 0.5, 0.3333, 0.2306], ["C", 0.6667, 0.6667, 0.2306], ["C", 0.8333, 0.0, 0.2306], ["C", 0.6667, 0.1667, 0.2306], ["C", 0.8333, 0.5, 0.2306], ["C", 0.0, 0.8333, 0.2306], ["C", 0.0, 0.3333, 0.2306], ["H", 0.1667, 0.6667, 0.2536], ["H", 0.3333, 0.0, 0.2536], ["H", 0.1667, 0.1667, 0.2536], ["H", 0.3333, 0.5, 0.2536], ["H", 0.5, 0.8333, 0.2536], ["H", 0.5, 0.3333, 0.2536], ["H", 0.6667, 0.6667, 0.2536], ["H", 0.8333, 0.0, 0.2536], ["H", 0.6667, 0.1667, 0.2536], ["H", 0.8333, 0.5, 0.2536], ["H", 0.0, 0.8333, 0.2536], ["H", 0.0, 0.3333, 0.2536], ["O", 0.224, 0.0641, 0.6839], ["O", 0.527, 0.4757, 0.86], ["La", 0.3164, 0.7514, 0.7982], ["La", 0.0967, 0.5375, 0.7281], ["O", 0.1411, 0.8547, 0.7889], ["La", 0.0298, 0.8559, 0.8349], ["O", 0.5143, 0.5128, 0.9656], ["O", 0.5898, 0.2633, 0.7854], ["O", 0.519, 0.792, 0.8687], ["O", 0.1635, 0.1332, 0.8196], ["O", 0.8769, 0.5393, 0.7468], ["Zn", 0.4555, 0.5795, 0.6984], ["O", 0.8845, 0.6089, 0.8576], ["O", 0.6619, 0.331, 0.6272], ["La", 0.8805, 0.0993, 0.7391], ["O", 0.1585, 0.337, 0.9634], ["O", 0.8281, 0.1496, 0.6253], ["O", 0.7125, 0.8496, 0.7498], ["O", 0.3537, 0.6166, 0.7294], ["O", 0.5337, 0.7528, 0.675], ["Zn", 0.5979, 0.0795, 0.7792], ["La", 0.1874, 0.996, 0.9246], ["O", 0.5815, 0.9722, 0.8133], ["La", 0.4467, 0.1288, 0.6635], ["La", 0.353, 0.3707, 0.9327], ["O", 0.2173, 0.7551, 0.8437], ["O", 0.2261, 0.439, 0.8444], ["O", 0.6774, 0.131, 0.7412], ["La", 0.2869, 0.2351, 0.8625], ["O", 0.317, 0.3313, 0.7706], ["La", 0.5332, 0.8028, 0.925], ["O", 0.365, 0.8927, 0.9142], ["O", 0.16, 0.3378, 0.6252], ["O", 0.8105, 0.1657, 0.9647], ["O", 0.4987, 0.5001, 0.6243], ["La", 0.2413, 0.2532, 0.7185], ["La", 0.6718, 0.3911, 0.8269], ["O", 0.9911, 0.4906, 0.626], ["O", 0.4012, 0.395, 0.6798], ["Zn", 0.7952, 0.1137, 0.8258], ["La", 0.4109, 0.9546, 0.8644], ["O", 0.993, 0.4979, 0.9652], ["La", 0.3282, 0.1273, 0.7892], ["La", 0.0415, 0.5, 0.8567], ["O", 0.5825, 0.539, 0.7279], ["O", 0.7733, 0.0722, 0.6879], ["La", 0.6991, 0.8163, 0.8007], ["Zn", 0.9713, 0.6374, 0.7835], ["La", 0.1775, 0.6336, 0.9315], ["Zn", 0.4477, 0.537, 0.759], ["Zn", 0.7307, 0.9269, 0.8759], ["Zn", 0.8221, 0.4877, 0.9483], ["La", 0.8391, 0.7354, 0.7306], ["La", 0.051, 0.8469, 0.6603], ["La", 0.7206, 0.5827, 0.8907], ["O", 0.0953, 0.5458, 0.7868], ["La", 0.6606, 0.525, 0.6604], ["O", 0.3314, 0.1735, 0.6252], ["La", 0.6416, 0.3374, 0.7369], ["O", 0.3472, 0.6755, 0.9652], ["O", 0.8119, 0.7654, 0.6814], ["O", 0.446, 0.1741, 0.8372], ["O", 0.8197, 0.6694, 0.7999], ["O", 0.8876, 0.118, 0.789], ["O", 0.1898, 0.8351, 0.6253], ["O", 0.8352, 0.6643, 0.9643], ["O", 0.1614, 0.823, 0.963], ["O", 0.3366, 0.164, 0.9638], ["O", 0.3898, 0.1714, 0.7349], ["La", 0.7574, 0.9204, 0.6523], ["O", 0.3786, 0.9078, 0.6874], ["O", 0.7696, 0.812, 0.9081], ["O", 0.048, 0.0049, 0.7346], ["O", 0.0786, 0.4373, 0.6828], ["O", 0.0398, 0.4352, 0.9034], ["O", 0.4008, 0.9107, 0.7586], ["O", 0.672, 0.8371, 0.9663], ["O", 0.4635, 0.6474, 0.7924], ["O", 0.0003, 0.0006, 0.9629], ["O", 0.6659, 0.3322, 0.6857], ["Zn", 0.318, 0.3343, 0.6428], ["O", 0.4135, 0.2002, 0.9063], ["La", 0.5356, 0.8811, 0.7208], ["La", 0.1234, 0.3237, 0.7962], ["O", 0.3255, 0.6577, 0.626], ["O", 0.8395, 0.9555, 0.8423], ["O", 0.7006, 0.0541, 0.9032], ["O", 0.5064, 0.9907, 0.6276], ["La", 0.9526, 0.2088, 0.9245], ["La", 0.2245, 0.9271, 0.7283], ["La", 0.845, 0.2994, 0.6624], ["O", 0.1395, 0.1813, 0.9078], ["O", 0.3661, 0.5706, 0.9084], ["O", 0.9852, 0.9864, 0.6268], ["O", 0.8344, 0.3042, 0.8364], ["La", 0.5798, 0.1654, 0.9305], ["O", 0.08, 0.3239, 0.7428], ["Zn", 0.8324, 0.8314, 0.9472], ["O", 0.8328, 0.6702, 0.6259], ["Zn", 0.1617, 0.5045, 0.646], ["Zn", 0.4058, 0.8136, 0.6535], ["Zn", 0.406, 0.5813, 0.8646], ["O", 0.0486, 0.7299, 0.7043], ["O", 0.1838, 0.9709, 0.8733], ["O", 0.7424, 0.4052, 0.9123], ["O", 0.6579, 0.3305, 0.9678]]}, "structure_after_r2scan": {"lattice_angstrom": [[9.228, 5.328, 0.0], [-9.228, 5.328, 0.0], [0.0, 0.0, 46.412]], "sites_fractional": [["Si", 0.9966, 0.4974, 0.5908], ["Si", 0.1717, 0.8317, 0.591], ["Si", 0.0007, 0.996, 0.5918], ["Si", 0.1625, 0.3306, 0.5901], ["Si", 0.329, 0.6607, 0.5905], ["Si", 0.3329, 0.1659, 0.5902], ["Si", 0.4982, 0.4978, 0.5896], ["Si", 0.6652, 0.8302, 0.5812], ["Si", 0.502, 0.0008, 0.5923], ["Si", 0.6655, 0.3328, 0.5921], ["Si", 0.8376, 0.6674, 0.591], ["Si", 0.8311, 0.1642, 0.5902], ["C", 0.1655, 0.6632, 0.5768], ["C", 0.3364, 0.0001, 0.5773], ["C", 0.1643, 0.1642, 0.5773], ["C", 0.3316, 0.4976, 0.5765], ["C", 0.4972, 0.8311, 0.5775], ["C", 0.5001, 0.3324, 0.5767], ["C", 0.6676, 0.6644, 0.5765], ["C", 0.8338, 0.9978, 0.5766], ["C", 0.6657, 0.1658, 0.5775], ["C", 0.8315, 0.4988, 0.5773], ["C", 0.0033, 0.8326, 0.5773], ["C", 0.9972, 0.3307, 0.5767], ["Si", 0.1656, 0.6653, 0.5365], ["Si", 0.3343, 0.0007, 0.5367], ["Si", 0.1663, 0.1658, 0.5366], ["Si", 0.3321, 0.4988, 0.5362], ["Si", 0.4985, 0.8331, 0.5355], ["Si", 0.4999, 0.3326, 0.5365], ["Si", 0.6671, 0.6654, 0.5352], ["Si", 0.8344, 0.0003, 0.5353], ["Si", 0.666, 0.1673, 0.5368], ["Si", 0.8333, 0.4997, 0.5367], ["Si", 0.0015, 0.8332, 0.5367], ["Si", 0.9993, 0.3333, 0.5364], ["C", 0.1667, 0.5, 0.5228], ["C", 0.3333, 0.8333, 0.5228], ["C", 0.1667, 1.0, 0.5228], ["C", 0.3333, 0.3333, 0.5228], ["C", 0.5, 0.6667, 0.5228], ["C", 0.5, 0.1667, 0.5228], ["C", 0.6667, 0.5, 0.5228], ["C", 0.8333, 0.8333, 0.5228], ["C", 0.6667, 1.0, 0.5228], ["C", 0.8333, 0.3333, 0.5228], ["C", 0.0, 0.6667, 0.5228], ["C", 0.0, 0.1667, 0.5228], ["Si", 0.1667, 0.5, 0.482], ["Si", 0.3333, 0.8333, 0.482], ["Si", 0.1667, 1.0, 0.482], ["Si", 0.3333, 0.3333, 0.482], ["Si", 0.5, 0.6667, 0.482], ["Si", 0.5, 0.1667, 0.482], ["Si", 0.6667, 0.5, 0.482], ["Si", 0.8333, 0.8333, 0.482], ["Si", 0.6667, 1.0, 0.482], ["Si", 0.8333, 0.3333, 0.482], ["Si", 0.0, 0.6667, 0.482], ["Si", 0.0, 0.1667, 0.482], ["C", 0.1667, 0.6667, 0.4684], ["C", 0.3333, 0.0, 0.4684], ["C", 0.1667, 0.1667, 0.4684], ["C", 0.3333, 0.5, 0.4684], ["C", 0.5, 0.8333, 0.4684], ["C", 0.5, 0.3333, 0.4684], ["C", 0.6667, 0.6667, 0.4684], ["C", 0.8333, 0.0, 0.4684], ["C", 0.6667, 0.1667, 0.4684], ["C", 0.8333, 0.5, 0.4684], ["C", 0.0, 0.8333, 0.4684], ["C", 0.0, 0.3333, 0.4684], ["Si", 0.1667, 0.6667, 0.4277], ["Si", 0.3333, 0.0, 0.4277], ["Si", 0.1667, 0.1667, 0.4277], ["Si", 0.3333, 0.5, 0.4277], ["Si", 0.5, 0.8333, 0.4277], ["Si", 0.5, 0.3333, 0.4277], ["Si", 0.6667, 0.6667, 0.4277], ["Si", 0.8333, 0.0, 0.4277], ["Si", 0.6667, 0.1667, 0.4277], ["Si", 0.8333, 0.5, 0.4277], ["Si", 0.0, 0.8333, 0.4277], ["Si", 0.0, 0.3333, 0.4277], ["C", 1.0, 0.5, 0.4143], ["C", 0.1667, 0.8333, 0.4143], ["C", 0.0, 0.0, 0.4143], ["C", 0.1667, 0.3333, 0.4143], ["C", 0.3333, 0.6667, 0.4143], ["C", 0.3333, 0.1667, 0.4143], ["C", 0.5, 0.5, 0.4143], ["C", 0.6667, 0.8333, 0.4143], ["C", 0.5, 1.0, 0.4143], ["C", 0.6667, 0.3333, 0.4143], ["C", 0.8333, 0.6667, 0.4143], ["C", 0.8333, 0.1667, 0.4143], ["Si", 1.0, 0.5, 0.3735], ["Si", 0.1667, 0.8333, 0.3735], ["Si", 0.0, 0.0, 0.3735], ["Si", 0.1667, 0.3333, 0.3735], ["Si", 0.3333, 0.6667, 0.3735], ["Si", 0.3333, 0.1667, 0.3735], ["Si", 0.5, 0.5, 0.3735], ["Si", 0.6667, 0.8333, 0.3735], ["Si", 0.5, 1.0, 0.3735], ["Si", 0.6667, 0.3333, 0.3735], ["Si", 0.8333, 0.6667, 0.3735], ["Si", 0.8333, 0.1667, 0.3735], ["C", 0.1667, 0.6667, 0.3599], ["C", 0.3333, 0.0, 0.3599], ["C", 0.1667, 0.1667, 0.3599], ["C", 0.3333, 0.5, 0.3599], ["C", 0.5, 0.8333, 0.3599], ["C", 0.5, 0.3333, 0.3599], ["C", 0.6667, 0.6667, 0.3599], ["C", 0.8333, 0.0, 0.3599], ["C", 0.6667, 0.1667, 0.3599], ["C", 0.8333, 0.5, 0.3599], ["C", 0.0, 0.8333, 0.3599], ["C", 0.0, 0.3333, 0.3599], ["H", 0.1667, 0.6667, 0.3368], ["H", 0.3333, 0.0, 0.3368], ["H", 0.1667, 0.1667, 0.3368], ["H", 0.3333, 0.5, 0.3368], ["H", 0.5, 0.8333, 0.3368], ["H", 0.5, 0.3333, 0.3368], ["H", 0.6667, 0.6667, 0.3368], ["H", 0.8333, 0.0, 0.3368], ["H", 0.6667, 0.1667, 0.3368], ["H", 0.8333, 0.5, 0.3368], ["H", 0.0, 0.8333, 0.3368], ["H", 0.0, 0.3333, 0.3368], ["Si", 0.9969, 0.4986, 0.0001], ["Si", 0.163, 0.829, 0.998], ["Si", 0.0023, 0.0035, 0.9985], ["Si", 0.1664, 0.3368, 0.9982], ["Si", 0.3351, 0.6679, 0.0], ["Si", 0.3351, 0.1703, 0.9986], ["Si", 0.5036, 0.5051, 0.0002], ["Si", 0.6701, 0.8364, 0.0011], ["Si", 0.4991, 0.0004, 0.0083], ["Si", 0.6634, 0.3347, 0.0015], ["Si", 0.8338, 0.6691, 0.0006], ["Si", 0.8298, 0.1657, 0.999], ["C", 0.1663, 0.666, 0.013], ["C", 0.3304, 0.9993, 0.0125], ["C", 0.1681, 0.1696, 0.0122], ["C", 0.3337, 0.5014, 0.0133], ["C", 0.5013, 0.8344, 0.0143], ["C", 0.4983, 0.3346, 0.014], ["C", 0.6687, 0.67, 0.0144], ["C", 0.8359, 0.0033, 0.0134], ["C", 0.6658, 0.1679, 0.0144], ["C", 0.8324, 0.5012, 0.014], ["C", 0.0016, 0.8361, 0.013], ["C", 0.9979, 0.3325, 0.0128], ["Si", 0.1658, 0.6658, 0.0537], ["Si", 0.3318, 0.9997, 0.0546], ["Si", 0.1669, 0.1677, 0.0533], ["Si", 0.3325, 0.4994, 0.0538], ["Si", 0.5002, 0.8327, 0.0553], ["Si", 0.499, 0.3339, 0.0541], ["Si", 0.6675, 0.6672, 0.0544], ["Si", 0.8349, 0.0009, 0.0539], ["Si", 0.6672, 0.1672, 0.0553], ["Si", 0.8332, 0.5007, 0.0543], ["Si", 0.0001, 0.8337, 0.0536], ["Si", 0.0001, 0.3328, 0.0536], ["C", 0.1667, 0.5, 0.0677], ["C", 0.3333, 0.8333, 0.0677], ["C", 0.1667, 1.0, 0.0677], ["C", 0.3333, 0.3333, 0.0677], ["C", 0.5, 0.6667, 0.0677], ["C", 0.5, 0.1667, 0.0677], ["C", 0.6667, 0.5, 0.0677], ["C", 0.8333, 0.8333, 0.0677], ["C", 0.6667, 1.0, 0.0677], ["C", 0.8333, 0.3333, 0.0677], ["C", 0.0, 0.6667, 0.0677], ["C", 0.0, 0.1667, 0.0677], ["Si", 0.1667, 0.5, 0.1085], ["Si", 0.3333, 0.8333, 0.1085], ["Si", 0.1667, 1.0, 0.1085], ["Si", 0.3333, 0.3333, 0.1085], ["Si", 0.5, 0.6667, 0.1085], ["Si", 0.5, 0.1667, 0.1085], ["Si", 0.6667, 0.5, 0.1085], ["Si", 0.8333, 0.8333, 0.1085], ["Si", 0.6667, 1.0, 0.1085], ["Si", 0.8333, 0.3333, 0.1085], ["Si", 0.0, 0.6667, 0.1085], ["Si", 0.0, 0.1667, 0.1085], ["C", 0.1667, 0.6667, 0.1221], ["C", 0.3333, 0.0, 0.1221], ["C", 0.1667, 0.1667, 0.1221], ["C", 0.3333, 0.5, 0.1221], ["C", 0.5, 0.8333, 0.1221], ["C", 0.5, 0.3333, 0.1221], ["C", 0.6667, 0.6667, 0.1221], ["C", 0.8333, 0.0, 0.1221], ["C", 0.6667, 0.1667, 0.1221], ["C", 0.8333, 0.5, 0.1221], ["C", 0.0, 0.8333, 0.1221], ["C", 0.0, 0.3333, 0.1221], ["Si", 0.1667, 0.6667, 0.1628], ["Si", 0.3333, 0.0, 0.1628], ["Si", 0.1667, 0.1667, 0.1628], ["Si", 0.3333, 0.5, 0.1628], ["Si", 0.5, 0.8333, 0.1628], ["Si", 0.5, 0.3333, 0.1628], ["Si", 0.6667, 0.6667, 0.1628], ["Si", 0.8333, 0.0, 0.1628], ["Si", 0.6667, 0.1667, 0.1628], ["Si", 0.8333, 0.5, 0.1628], ["Si", 0.0, 0.8333, 0.1628], ["Si", 0.0, 0.3333, 0.1628], ["C", 1.0, 0.5, 0.1762], ["C", 0.1667, 0.8333, 0.1762], ["C", 0.0, 0.0, 0.1762], ["C", 0.1667, 0.3333, 0.1762], ["C", 0.3333, 0.6667, 0.1762], ["C", 0.3333, 0.1667, 0.1762], ["C", 0.5, 0.5, 0.1762], ["C", 0.6667, 0.8333, 0.1762], ["C", 0.5, 1.0, 0.1762], ["C", 0.6667, 0.3333, 0.1762], ["C", 0.8333, 0.6667, 0.1762], ["C", 0.8333, 0.1667, 0.1762], ["Si", 1.0, 0.5, 0.217], ["Si", 0.1667, 0.8333, 0.217], ["Si", 0.0, 0.0, 0.217], ["Si", 0.1667, 0.3333, 0.217], ["Si", 0.3333, 0.6667, 0.217], ["Si", 0.3333, 0.1667, 0.217], ["Si", 0.5, 0.5, 0.217], ["Si", 0.6667, 0.8333, 0.217], ["Si", 0.5, 1.0, 0.217], ["Si", 0.6667, 0.3333, 0.217], ["Si", 0.8333, 0.6667, 0.217], ["Si", 0.8333, 0.1667, 0.217], ["C", 0.1667, 0.6667, 0.2306], ["C", 0.3333, 0.0, 0.2306], ["C", 0.1667, 0.1667, 0.2306], ["C", 0.3333, 0.5, 0.2306], ["C", 0.5, 0.8333, 0.2306], ["C", 0.5, 0.3333, 0.2306], ["C", 0.6667, 0.6667, 0.2306], ["C", 0.8333, 0.0, 0.2306], ["C", 0.6667, 0.1667, 0.2306], ["C", 0.8333, 0.5, 0.2306], ["C", 0.0, 0.8333, 0.2306], ["C", 0.0, 0.3333, 0.2306], ["H", 0.1667, 0.6667, 0.2536], ["H", 0.3333, 0.0, 0.2536], ["H", 0.1667, 0.1667, 0.2536], ["H", 0.3333, 0.5, 0.2536], ["H", 0.5, 0.8333, 0.2536], ["H", 0.5, 0.3333, 0.2536], ["H", 0.6667, 0.6667, 0.2536], ["H", 0.8333, 0.0, 0.2536], ["H", 0.6667, 0.1667, 0.2536], ["H", 0.8333, 0.5, 0.2536], ["H", 0.0, 0.8333, 0.2536], ["H", 0.0, 0.3333, 0.2536], ["O", 0.2238, 0.066, 0.6837], ["O", 0.519, 0.4729, 0.861], ["La", 0.3217, 0.7523, 0.7983], ["La", 0.1042, 0.5413, 0.7263], ["O", 0.1594, 0.8611, 0.7874], ["La", 0.0368, 0.8614, 0.8321], ["O", 0.5153, 0.5142, 0.9657], ["O", 0.5951, 0.2603, 0.7857], ["O", 0.5241, 0.792, 0.8695], ["O", 0.1655, 0.1323, 0.8188], ["O", 0.8878, 0.5377, 0.7468], ["Zn", 0.4623, 0.5794, 0.6978], ["O", 0.88, 0.604, 0.8504], ["O", 0.664, 0.3318, 0.6273], ["La", 0.8878, 0.1027, 0.7389], ["O", 0.1654, 0.3435, 0.9629], ["O", 0.8253, 0.1442, 0.6247], ["O", 0.7178, 0.8541, 0.7482], ["O", 0.3595, 0.615, 0.7284], ["O", 0.532, 0.7503, 0.6736], ["Zn", 0.6008, 0.0748, 0.7779], ["La", 0.1931, 0.997, 0.9251], ["O", 0.5834, 0.9724, 0.8131], ["La", 0.4475, 0.1333, 0.6647], ["La", 0.3668, 0.3757, 0.9317], ["O", 0.2198, 0.7553, 0.8439], ["O", 0.2255, 0.4369, 0.8444], ["O", 0.6837, 0.1321, 0.74], ["La", 0.2821, 0.2324, 0.8623], ["O", 0.3249, 0.3335, 0.7696], ["La", 0.5361, 0.8058, 0.9242], ["O", 0.3714, 0.8972, 0.9152], ["O", 0.1612, 0.3372, 0.6254], ["O", 0.8067, 0.1607, 0.9645], ["O", 0.5029, 0.5042, 0.6244], ["La", 0.2483, 0.2563, 0.7184], ["La", 0.6683, 0.3668, 0.8292], ["O", 0.9918, 0.4896, 0.6258], ["O", 0.4084, 0.3935, 0.6791], ["Zn", 0.7949, 0.1085, 0.8253], ["La", 0.4062, 0.9519, 0.8652], ["O", 0.9875, 0.498, 0.9648], ["La", 0.3338, 0.1309, 0.7885], ["La", 0.0445, 0.5007, 0.8553], ["O", 0.5911, 0.5411, 0.7269], ["O", 0.7816, 0.0684, 0.6868], ["La", 0.7014, 0.8178, 0.7991], ["Zn", 0.9764, 0.635, 0.7836], ["La", 0.1772, 0.6291, 0.9321], ["Zn", 0.4546, 0.5394, 0.7579], ["Zn", 0.7362, 0.9377, 0.875], ["Zn", 0.8191, 0.499, 0.9475], ["La", 0.8465, 0.7368, 0.7323], ["La", 0.0533, 0.8504, 0.6607], ["La", 0.7298, 0.6134, 0.8846], ["O", 0.0922, 0.5422, 0.7918], ["La", 0.667, 0.5268, 0.6609], ["O", 0.3326, 0.1729, 0.6253], ["La", 0.65, 0.3395, 0.7372], ["O", 0.3529, 0.6847, 0.9654], ["O", 0.815, 0.7675, 0.6813], ["O", 0.442, 0.1655, 0.8376], ["O", 0.8426, 0.7063, 0.7921], ["O", 0.8912, 0.1196, 0.7892], ["O", 0.189, 0.8323, 0.6255], ["O", 0.8359, 0.6704, 0.9651], ["O", 0.1626, 0.8241, 0.9631], ["O", 0.3406, 0.167, 0.9635], ["O", 0.4002, 0.1731, 0.733], ["La", 0.7552, 0.917, 0.6522], ["O", 0.3821, 0.9111, 0.687], ["O", 0.7756, 0.8255, 0.9084], ["O", 0.06, 0.0137, 0.7355], ["O", 0.0789, 0.4372, 0.682], ["O", 0.0283, 0.4352, 0.9035], ["O", 0.4103, 0.9085, 0.7578], ["O", 0.6706, 0.8404, 0.9664], ["O", 0.4643, 0.6439, 0.7919], ["O", 0.002, 0.0037, 0.9629], ["O", 0.6753, 0.3345, 0.6858], ["Zn", 0.3226, 0.3374, 0.6422], ["O", 0.4152, 0.1939, 0.9044], ["La", 0.5418, 0.8814, 0.7197], ["La", 0.1291, 0.3263, 0.7957], ["O", 0.3288, 0.6584, 0.6258], ["O", 0.839, 0.9406, 0.842], ["O", 0.7072, 0.0642, 0.9017], ["O", 0.5085, 0.9917, 0.6275], ["La", 0.962, 0.2116, 0.9256], ["La", 0.2304, 0.9283, 0.7289], ["La", 0.8466, 0.297, 0.6615], ["O", 0.1482, 0.1879, 0.9081], ["O", 0.3613, 0.5712, 0.9088], ["O", 0.9839, 0.9855, 0.6265], ["O", 0.8319, 0.2926, 0.839], ["La", 0.6, 0.1884, 0.9256], ["O", 0.0856, 0.3297, 0.743], ["Zn", 0.8315, 0.8343, 0.9477], ["O", 0.8325, 0.6738, 0.6257], ["Zn", 0.1643, 0.5066, 0.6455], ["Zn", 0.4028, 0.815, 0.6532], ["Zn", 0.4035, 0.5808, 0.8648], ["O", 0.0545, 0.7334, 0.7044], ["O", 0.1755, 0.9645, 0.8737], ["O", 0.7304, 0.4369, 0.9111], ["O", 0.6628, 0.3294, 0.9669]]}, "definitions": "The barrier for holes is the channel's valence edge less the insulator's, and that for electrons is the insulator's conduction edge less the channel's. By our own rule, the glass's valence edge passes over one filled level for every 20 anions, which in oxides usually puts it 0.2 to 0.7 eV under the highest, and with nitrogen can put it further. Its conduction edge passes over up to as many empty levels that are spread over fewer than ten atoms.", "run_times": ["r²SCAN and HSE06 on the channel's crystal (8 atoms): 8 s on 16 vCPUs (Intel Xeon).", "melt, quench and vibrations of the glass with PET-MAD, 6 runs (101 atoms): 1,737 to 2,288 s each on 4 vCPUs (AMD EPYC).", "r²SCAN relaxation of the glass in the DFT code, 6 runs (101 atoms): 233 to 1,755 s each on 16 vCPUs (AMD EPYC, Intel Xeon).", "levels of the glass in the DFT code, once with HSE06 and twice with dielectric-dependent PBE0, 6 runs (101 atoms): 475 to 883 s each on 16 vCPUs (AMD EPYC, Intel Xeon).", "melt and quench of the insulator on the channel with PET-MAD, 10 runs (274 atoms): 927 to 1,659 s each on 16 vCPUs (AMD EPYC, Intel Xeon).", "r²SCAN relaxation of the stack in the DFT code, 10 runs (370 atoms): 252 to 1,407 s each on 16 vCPUs (AMD EPYC, Intel Xeon)."]}